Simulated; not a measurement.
{"formula": "Ag2MgSiSe3S", "space_group": "Cm", "property": "point defect", "of": {"defect": "Ni on Mg's site"}, "method": {"name": "DD-RSH-CAM supercell at one k-point, with the atoms held where r²SCAN left them after a search in PBEsol, and corrected for its size", "program": "VASP 6.6.1, with our DFT code for the band gap and the permittivities, and pydefect 0.10.1 for the correction", "known_error": "Only four levels of V to Ni in semiconductors were checked, which were 0.5 eV from measured ones on average and up to 1.2."}, "notes": ["Charges from +2 to −2 were calculated, in a supercell of 48 atoms whose images lie 10.8 Å apart. There, at one mean-value k-point, away from Γ, VASP relaxed 22 defect structures with PBEsol, and then, with r²SCAN, the best at each charge that the defect held. A relaxation stops, often at its first step in the second functional, once it is predicted to gain under 4 meV more in the first or 8 meV in the second, and that gain is counted. One that runs out of steps may have up to 50 meV left. The size correction (after Kumagai and Oba) uses a static permittivity of 8.3 to 8.6 by axis.", "VASP then ran DD-RSH-CAM on four of the defect's structures and on the perfect cell, with the atoms held. Those are the states that were stable in r²SCAN or might become so, with any other spin that lay lowest in PBEsol but that neither of the two could hold, and the hybrid hasn't tested any other charge. The valence-band top is the perfect cell's highest level, moved by r²SCAN's step from its k-point to the true top, and the gap of 2.4 eV is DD-RSH-CAM's by our DFT code. DD-RSH-CAM's share of exact exchange falls from 100% at short range to 17% at long range, which is the inverse of the crystal's electronic permittivity, and is half way between at 0.4 Å.", "An electron that might trap itself beside it wasn't sought. Only the nearest neighbours are listed, so longer bonds may be left out.", "The remaining notes are on the crystal's structure and ground state.", "r²SCAN puts Cu's and Ag's filled d levels too high, so such a compound's gap is typically 0.6 to 1.1 eV too narrow, and can close."], "caution": "Some of these results are doubtful; see the notes after them.", "structure": {"cell": {"a": 7.998, "b": 8.095, "c": 7.183, "beta": 123.52}, "sites": [["Ag", "4b", 0, 0.2327, 0], ["Mg", "2a", 0.4898, 0, 0.482], ["Si", "2a", 1.0006, 0, 0.4858], ["Se", "2a", 0.6573, 0, 0.2548], ["Se", "4b", 0.1082, 0.2273, 0.7121], ["S", "2a", 0.1167, 0, 0.2787]], "relaxed_in": "r²SCAN", "starting_structure": "a calculated one from the Open Quantum Materials Database"}, "values": {"host_band_gap_eV": 2.43, "stable_charges": [0], "transition_levels": []}, "ground_state": {"method": "r²SCAN", "program": "our DFT code", "energy_above_hull_meV_per_atom": 54, "magnetic_order": "none"}, "notes_on_the_results": {"notes": ["The defect is neutral at every Fermi level, with no level found in the gap. No positive state was found to be stable in the gap. No negative state was found to be stable in the gap (though the crossing (0/−1) lies only 0.17 eV inside the conduction band).", "Counting from the valence-band top, the study from r²SCAN's energies, in HSE06's gap of 1.9 eV, has (0/−1) at 1.24 eV. That puts (0/−1) 0.66 eV below HSE06's conduction-band bottom.", "At a charge of 0, with two unpaired electrons and 95% of the atoms' spin on one Ni, it has 1 S at 2.27 Å and 3 Se at 2.42 to 2.48 Å, where Mg had 1 S at 2.49 Å and 3 Se at 2.61 Å.", "In DD-RSH-CAM some of the charge is in a band at a charge of +2 and +1, so those are left out.", "At a charge of 0, DD-RSH-CAM leaves a force of 1.0 eV/Å, net of any in the perfect cell, on an atom, so that state might gain up to some tenths of an eV by relaxing.", "At a charge of +2 at least one starting structure didn't settle, or rearranged the whole cell, and is left out. Where Ni has a partly filled d or f shell, its levels are less sure, since its structures and spins come from semilocal functionals, and a hybrid too can misplace such a shell.", "These further numbers aren't settled. A state at a charge of +1 isn't counted, since some of the charge is in a band. If it is counted, then by DD-RSH-CAM's own states, at +2, +1, 0 and −1, (+1/0) lies 0.06 eV above the valence-band top. The energy of so spread a hole depends on the cell. At its one k-point, the perfect crystal's highest filled level lies 0.11 eV below the valence-band top, and the hole gains up to 0.29 eV by exchange with itself."]}, "run_times": {"this_property": ["Our DFT code, r²SCAN DFPT permittivity and Born charges with their ground state (8 atoms, 128 k-points, further k-points of its own for the field's response): 68 s on 16 vCPUs (AMD EPYC).", "Our DFT code, RPA@r²SCAN dielectric matrix at one q-point with its ground state (8 atoms, 4 k-points, 809 empty bands, 150 eV screening cutoff): 29 s on 16 vCPUs (AMD EPYC).", "Our DFT code, DD-RSH-CAM single point (8 atoms, 75 k-points): 77 s on 16 vCPUs (AMD EPYC).", "Our DFT code, DD-RSH-CAM's screened stand-in single point with band energies (8 atoms, 75 k-points, bands at 1 k-point): 1.7 min on 16 vCPUs (AMD EPYC).", "Our DFT code, r²SCAN single point (8 atoms, 60 k-points): 12 s on 4 vCPUs (AMD EPYC).", "Our DFT code, HSE06 single point with band energies (8 atoms, 75 k-points, bands at 1 k-point): 1.7 min on 16 vCPUs (AMD EPYC).", "Our DFT code, r²SCAN single point with band energies (8 atoms, 100 k-points, bands at 4 k-points): 18 s on 4 vCPUs (AMD EPYC).", "Our DFT code, r²SCAN DFPT Γ-point phonons, permittivity and Born charges with their ground state (8 atoms, 128 k-points, further k-points of its own for the field's response): 88 s on 16 vCPUs (AMD EPYC).", "pydefect, finite-size charge corrections, 25 runs: 2 to 5 s each on 4 vCPUs, summing to 72 s.", "Its runs, timed or not, include those on the perfect crystal, and the semilocal search for the defect's structures."]}}